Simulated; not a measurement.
{"formula": "C9H10O3", "space_group": "P2_1", "property": "relaxed structure and formation energy", "method": {"name": "r²SCAN+rVV10", "program": "dft", "known_error": "On molecular and organic crystals with hydrogen in our tests, none with a Hubbard U, it put 14 formation energies 0.1 eV per atom below their measured enthalpies, and made volumes 5% too small, on average. Its competing phases and elements may have used any of our builds. Put on one zero, their energies agreed within 0.13 meV per atom in nine of ten, but about one magnetic run in fifty ended in another state."}, "notes": ["The hull is built from a list of measured and predicted phases of these elements, in the same method. Most of those were relaxed by a learned potential and then loosely by DFT, which in a few left the potential's cell as it was.", "The formation energy leaves out zero-point energy, which matters with so much hydrogen.", "The cohesive energy is relative to free atoms, and not to free molecules.", "An organic compound can lie far above the hull and still keep, since its bonds change only over high barriers.", "The groups are judged by their atoms' distances, and leave out bonds to metals.", "A label such as C1 counts that element's sites, in the structure's order.", "The formation energy is relative to graphite, H₂ molecules and O₂ molecules.", "Our list of phases has no other structure of this formula, so none was compared.", "In a crystal of molecules, the gap in r²SCAN+rVV10 was typically 35 to 45% narrower than by G₀W₀ in our tests."], "values": {"formation_energy_eV_per_atom": -0.316, "energy_above_hull_meV_per_atom": 180, "cohesive_energy_eV_per_atom": 4.92, "band_gap_eV": 3.67, "gap_is_direct": false, "least_direct_gap_eV": 3.74, "density_g_per_cm3": 1.4, "volume_Å3_per_atom": 8.97, "magnetic_order": "none", "covalent_groups_of_non_metals_per_formula_unit": {"C9H10O3": 1}, "dimensions_of_bonding": 0, "is_polar": true, "nearest_neighbours_Å": {"H–O": 1.0, "C–H": 1.08, "C–O": 1.23}, "neighbours": {"C1, C2, C4, C5 and C6": "1 H at 1.08 Å and 2 C at 1.39 to 1.40 Å (C–C–C 119 to 121°)", "C3": "1 O at 1.37 Å and 2 C at 1.39 and 1.40 Å", "C7": "1 H at 1.10 Å, 1 O at 1.42 Å and 2 C at 1.52 Å", "C8": "2 O at 1.23 and 1.31 Å (125° apart) and 1 C at 1.52 Å", "C9": "3 H at 1.09 Å and 1 C at 1.52 Å", "H1, H2, H3, H4, H5, H6, H7, H9 and H10": "1 C at 1.08 to 1.10 Å", "H8": "1 O at 1.00 Å, facing 1 O at 1.62 Å (O–H···O 168°)", "O1": "2 C at 1.37 and 1.42 Å (119° apart)", "O2": "1 H at 1.00 Å and 1 C at 1.31 Å", "O3": "1 C at 1.23 Å"}, "lowest_mixture_of_other_formulas": [{"formula": "H2O", "space_group": "R-3", "share_of_atoms": 0.409, "formation_energy_eV_per_atom": -1.067, "structure_is_from": "the Materials Project"}, {"formula": "C", "share_of_atoms": 0.364}, {"formula": "CH4", "space_group": "I-43m", "share_of_atoms": 0.227, "formation_energy_eV_per_atom": -0.258, "structure_is_from": "the Materials Project"}], "energy_above_that_mixture_meV_per_atom": 180}, "measured": ["Measured at 122 K: a = 8.531 Å, b = 4.832 Å, c = 10.125 Å and β = 92.03° (Acta Crystallographica B, 2003; COD 2103854). The relaxed volume is 5.3% smaller. In the measured cell, the relaxed fractional coordinates put every atom but H within 0.10 Å of its measured place, and every H within 0.23 Å. A measured place of H is often rough, above all where it was found with X-rays, which hardly see H and put it too near the atom that it is bonded to.", "Measured: volume 9.48 Å³/atom (122 K, diffraction)."], "structure": {"cell": {"a": 8.449, "b": 4.727, "c": 9.889, "beta": 91.33}, "sites": [["C", "2a", 0.0095, 0, 0.1671], ["C", "2a", 0.0282, 0.6862, 0.36], ["C", "2a", 0.053, 0.3942, 0.714], ["C", "2a", 0.1548, 0.8984, 0.1245], ["C", "2a", 0.1715, 0.5845, 0.315], ["C", "2a", 0.2362, 0.6902, 0.1969], ["C", "2a", 0.2805, 0.699, 0.7245], ["C", "2a", 0.3755, 0.5931, 0.8466], ["C", "2a", 0.3909, 0.8215, 0.6205], ["H", "2a", 0.0229, 0.107, 0.5478], ["H", "2a", 0.0506, 0.6609, 0.8925], ["H", "2a", 0.204, 0.9864, 0.0333], ["H", "2a", 0.2023, 0.8674, 0.7597], ["H", "2a", 0.2326, 0.4211, 0.3729], ["H", "2a", 0.3474, 0.6078, 0.1616], ["H", "2a", 0.3203, 0.9012, 0.5351], ["H", "2a", 0.4275, 0.2706, 0.9535], ["H", "2a", 0.459, 0.9943, 0.6654], ["H", "2a", 0.4714, 0.6588, 0.5845], ["O", "2a", 0.1921, 0.481, 0.6596], ["O", "2a", 0.3584, 0.3244, 0.8738], ["O", "2a", 0.4621, 0.7557, 0.9102]], "relaxed_in": "r²SCAN+rVV10", "before_relaxation": {"source": "a measured one from the Crystallography Open Database", "space_group": "P2_1", "cell": {"a": 8.531, "b": 4.832, "c": 10.125, "beta": 92.03}, "sites": [["C", "2a", 0.0039, 0, 0.1707], ["C", "2a", 0.0233, 0.6933, 0.3591], ["C", "2a", 0.0573, 0.3974, 0.7135], ["C", "2a", 0.1466, 0.8982, 0.1291], ["C", "2a", 0.1642, 0.5921, 0.3151], ["C", "2a", 0.2266, 0.6944, 0.1996], ["C", "2a", 0.284, 0.695, 0.7243], ["C", "2a", 0.3762, 0.5918, 0.8463], ["C", "2a", 0.3965, 0.8061, 0.6242], ["H", "2a", 0.0264, 0.1183, 0.557], ["H", "2a", 0.0475, 0.6423, 0.8788], ["H", "2a", 0.1875, 0.9763, 0.0501], ["H", "2a", 0.217, 0.8493, 0.7545], ["H", "2a", 0.2188, 0.4413, 0.3663], ["H", "2a", 0.3247, 0.6223, 0.1676], ["H", "2a", 0.3358, 0.8853, 0.5437], ["H", "2a", 0.427, 0.2793, 0.943], ["H", "2a", 0.4571, 0.9623, 0.663], ["H", "2a", 0.4638, 0.6553, 0.5966], ["O", "2a", 0.1952, 0.4821, 0.6599], ["O", "2a", 0.3651, 0.3259, 0.8686], ["O", "2a", 0.4548, 0.7523, 0.9135]]}}, "notes_on_the_results": {"notes": ["DFT reaches this structure both by itself and after a learned potential has taken the relaxation's first steps. No distortion of lower symmetry was looked for, except any that an order of spins or orbitals brings, so the crystal may be unstable against one.", "Its volume ends 5% smaller than in the measured structure from which it began. The calculation leaves out thermal and zero-point expansion.", "The strongest bonds, judged by their lengths, form separate C₉H₁₀O₃ groups, and the shortest contact between those is H–O at 1.62 Å. Between atoms other than H it is O–O at 2.61 Å.", "No moments survive from a start with parallel spins.", "The band gap is indirect, from the zone-boundary point k = (0.5, 0, 0) to Γ. The least direct gap lies at Γ. Here k is in the reciprocal axes of the conventional cell."]}, "run_times": {"relaxation_and_ground_state": ["The learned potential PET-MAD, first guess at the structure, which DFT may not use (44 atoms): 24 s on 4 vCPUs (Intel Xeon).", "r²SCAN+rVV10 single point, 2 runs (44 atoms, 24 k-points, spin-polarised): 13 to 14 s each on 16 vCPUs (AMD EPYC).", "r²SCAN+rVV10 relaxation, 4 runs (44 atoms): from 15 s (16 k-points, 8 steps) to 34 s (24 k-points, 15 steps) on 16 vCPUs (AMD EPYC), summing to 87 s.", "r²SCAN+rVV10 single point with band energies, 2 runs (44 atoms, 24 k-points): 14 s (bands at 27 k-points) and 19 s (bands at 72 k-points) on 16 vCPUs (AMD EPYC).", "Together these used 41 vCPU-minutes."]}}